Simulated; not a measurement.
{"formula": "MgPb2As2", "space_group": "Cmc2_1", "property": "band gap", "method": {"name": "HSE06, without phonons or spin–orbit coupling, but for the values that name the coupling", "program": "dft", "known_error": "In our tests on 27 semiconductors to which it gave under 1 eV, HSE06 missed the measured gap by 0.2 eV on average."}, "notes": ["HSE06's band edges were sought on its k-mesh, at points where the ground state's bands lie at or near their edges, and where its own levels pointed to a narrower gap. So a place that symmetry doesn't fix is usually taken from those bands, and is only rough.", "The change that spin–orbit coupling makes to the gap is from HSE06 made self-consistent with it.", "In our tests on 16 gaps under 4 eV, HSE06 with the coupling was 0.2 eV narrower than measured on average, and it can be 1 eV narrower in an ionic crystal.", "Coordinates of k are in the reciprocal axes of the conventional cell."], "caution": "Some of these results are doubtful; see the notes after them.", "values": {"band_gap_eV": 0.34, "gap_type": "indirect", "valence_top_at": "near k = (0.07, 1, 0.17)", "conduction_bottom_at": "near k = (0.46, 1, 0)", "least_direct_gap_eV": 0.61, "least_direct_gap_at": "near k = (0.3, 0, 0)", "band_gap_with_spin_orbit_eV": 0.0}, "structure": {"cell": {"a": 4.261, "b": 14.997, "c": 8.491}, "sites": [["Mg", "4a", 0, 0.097, 0], ["Pb", "4a", 0, 0.3224, 0.1834], ["Pb", "4a", 0, 0.4125, 0.8258], ["As", "4a", 0, 0.0255, 0.719], ["As", "4a", 0, 0.2988, 0.5485]], "relaxed_in": "r²SCAN+rVV10", "starting_structure": "a calculated one from the Open Quantum Materials Database"}, "ground_state": {"method": "r²SCAN+rVV10", "program": "dft", "energy_above_hull_meV_per_atom": 55, "band_gap_eV": 0.24, "band_gap_with_spin_orbit_eV": 0.0, "magnetic_order": "none"}, "notes_on_the_results": {"notes": ["With the coupling, any gap is under 0.05 eV.", "The remaining notes are on the crystal's structure and ground state.", "The crystal's relaxation moved far from the starting structure.", "Spin–orbit coupling takes the ground state's density of states at the Fermi level from 0.00 to 0.03 per eV per atom."]}, "run_times": {"this_property": ["HSE06 single point with band energies, 10 runs (10 atoms): from 30 s (20 k-points, bands at 8 k-points) to 1.7 min (80 k-points, bands at 7 k-points) on 16 vCPUs (Intel Xeon), summing to 9.3 min.", "HSE06+SOC single point with band energies (10 atoms, 36 k-points, bands at 4 k-points): 5.6 min on 32 vCPUs (Intel Xeon).", "Together these used 5.5 vCPU-hours."]}}